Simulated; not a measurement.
{"series": "AlH(CH3)2* → Al(CH3)2* + H* on RuAl(100)", "what_changes": "the layer that covers the face", "about": "These values are gathered from the members' own records, and the series may have further members that aren't given here. A pair of members is compared in the methods that have both. The methods disagree on it if two put it in opposite orders, each by more than any stated margin, and it's otherwise too close to tell if one is within that margin. Signs are counted likewise. A percentage is null where the mean size is within the margin. Agreement between methods doesn't show that they're right.", "quantities": [{"quantity": "the top above the free molecule, in eV", "methods_and_checks": ["Plane-wave PAW DFT. rev-vdW-DF2 made the structures and vibrations, from starts that learned potentials proposed, and r²SCAN+rVV10, optB88-vdW and RPBE are single points on those structures. optB88-vdW is close kin to rev-vdW-DF2, so their agreement shows little. RPBE has no dispersion, so it binds large fragments too weakly, to the slab and to each other. A star marks what is adsorbed. Energies are electronic, with no zero-point energy unless they say so. PET-MAD ran with D3 dispersion. A covered cell keeps its whole layer, and no barrier to getting through that is counted. Against 15 barriers of small molecules on Ru, Rh, Ir and NiAl, derived from measurements (three are those of functionals that match molecular beams, one of them RPBE), the mean absolute error was 0.41 eV (46% of the mean size) in rev-vdW-DF2, 0.50 (55%) in r²SCAN+rVV10, 0.35 (39%) in optB88-vdW and 0.16 (18%) in RPBE. On average rev-vdW-DF2 put the 7 from the gas 0.56 eV (77%) too low, the 5 splittings on the surface 0.29 eV (31%) too low and the 3 recombinations 0.28 eV (22%) too high. In rev-vdW-DF2, 29 differences between them of over 0.2 eV (0.87 on average) were 58% off, and 86% had the right sign. So rev-vdW-DF2 missed our pass mark (0.2 eV and 25%, with differences under 50% off and 85% right in sign). RPBE met it. Trends between faces are barely tested. No measured case had a halogen, a precursor or a large ligand, or was on Mo or a silicide. That check is of clean faces. Among spectators only two values were checked, water's binding among O on Ru and CO's barrier to burning among O on Rh (with 0.44 of a layer, against the measured 0.5), and the mean absolute error was 0.18 eV (20% of the mean size) in rev-vdW-DF2, 0.33 (37%) in r²SCAN+rVV10, 0.18 (21%) in optB88-vdW and 0.27 (30%) in RPBE. These are too few for a pass."], "members": [{"member": "none", "rev-vdW-DF2": -0.91, "r²SCAN+rVV10": -0.96, "optB88-vdW": -0.92, "RPBE": -0.28}, {"member": "chd*, 3 in the cell, or 1.9 a nm² (chd is 1,3-cyclohexadiene, C6H8)", "note": "Its own record lists doubts.", "rev-vdW-DF2": -1.02, "r²SCAN+rVV10": -1.07, "optB88-vdW": -1.05, "RPBE": -0.1}, {"member": "dmbd*, 3 in the cell, or 1.9 a nm² (dmbd is 2,3-dimethylbutadiene, C6H10)", "note": "Its own record lists doubts.", "rev-vdW-DF2": -0.49, "r²SCAN+rVV10": -0.69, "optB88-vdW": -0.46, "RPBE": 0.61}, {"member": "PF3*, 2 in the cell, or 1.9 a nm²", "note": "Its own record lists doubts.", "rev-vdW-DF2": -1.24, "r²SCAN+rVV10": -1.38, "optB88-vdW": -1.28, "RPBE": -0.43}, {"member": "tmm*, 2 in the cell, or 1.9 a nm² (tmm is trimethylenemethane, C4H6)", "rev-vdW-DF2": -0.56, "r²SCAN+rVV10": -0.74, "optB88-vdW": -0.5, "RPBE": 0.45}, {"member": "(EtCp)*, 4 in the cell, or 2.5 a nm² (EtCp is ethylcyclopentadienyl, C7H9)", "note": "Its own record lists doubts. ", "rev-vdW-DF2": 0.22, "r²SCAN+rVV10": 0.07, "optB88-vdW": 0.22, "RPBE": 1.79}, {"member": "Me-amd*, 4 in the cell, or 2.5 a nm² (Me-amd is N,N'-dimethylacetamidinate, C4H9N2)", "rev-vdW-DF2": -0.77, "r²SCAN+rVV10": -0.86, "optB88-vdW": -0.86, "RPBE": 0.79}, {"member": "acac*, 4 in the cell, or 2.5 a nm² (acac is acetylacetonate, C5H7O2)", "note": "Its own record lists doubts. ", "r²SCAN+rVV10": -0.13, "optB88-vdW": 0.0, "RPBE": 1.06}, {"member": "(Cp)*, 5 in the cell, or 3.1 a nm² (Cp is cyclopentadienyl, C5H5)", "note": "Its own record lists doubts.", "rev-vdW-DF2": -0.07, "r²SCAN+rVV10": -0.28, "optB88-vdW": -0.1, "RPBE": 1.01}, {"member": "Cl*, 6 in the cell, or 5.6 a nm²", "note": "Its own record lists doubts.", "rev-vdW-DF2": -1.42, "r²SCAN+rVV10": -1.68, "optB88-vdW": -1.43, "RPBE": -0.19}, {"member": "CH3*, 7 in the cell, or 6.5 a nm²", "note": "Its own record lists doubts. ", "rev-vdW-DF2": 0.29, "r²SCAN+rVV10": -0.03, "optB88-vdW": 0.38, "RPBE": 1.89}, {"member": "CO*, 12 in the cell, or 11.2 a nm²", "note": "Its own record lists doubts. ", "rev-vdW-DF2": 1.13, "r²SCAN+rVV10": 0.67, "optB88-vdW": 1.49, "RPBE": 3.62}, {"member": "F*, 14 in the cell, or 13.0 a nm²", "note": "On the lowest proposed path DFT found no saddle, and its start relaxed straight to the products. Its own record lists doubts. ", "rev-vdW-DF2": -1.84, "r²SCAN+rVV10": -2.46, "optB88-vdW": -1.78, "RPBE": -0.53}, {"member": "Al*, 16 in the cell, or 14.9 a nm²", "note": "Its own record lists doubts.", "rev-vdW-DF2": -1.12, "r²SCAN+rVV10": -1.38, "optB88-vdW": -1.12, "RPBE": -0.38}, {"member": "O*, 18 in the cell, or 16.7 a nm²", "note": "On the lowest proposed path DFT couldn't converge this step's saddle, so the barrier is only an estimate, which may be too high or too low. Its own record lists doubts. ", "rev-vdW-DF2": -2.02, "r²SCAN+rVV10": -2.33, "optB88-vdW": -2.11, "RPBE": -1.19}, {"member": "Ru*, 24 in the cell, or 22.3 a nm²", "note": "The Al–H distance is already 2.17 Å in the minimum before this saddle, as such a bond is stretched in the reactant too. Its own record lists doubts. ", "rev-vdW-DF2": -4.27, "r²SCAN+rVV10": -4.52, "optB88-vdW": -4.05, "RPBE": -2.9}]}]}